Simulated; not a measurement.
{"formula": "NaHgCl3", "space_group": "Pnma", "property": "electric field gradients and quadrupole couplings", "method": {"name": "r²SCAN+rVV10", "program": "dft", "known_error": "These runs use's own PAW data, which differ from the ground state's."}, "notes": ["The gradients are for atoms at rest. Vzz is the tensor's principal value of largest size. A coupling is the size of eQVzz/h, for the isotope's tabulated quadrupole moment Q (Stone, IAEA, INDC(NDS)-0833, 2021). A site's number counts its element's sites in the structure's order.", "Spin–orbit coupling is left out, which can move the gradients at and beside Hg. In our tests it moved some heavy elements' by next to nothing, and Bi's in Bi₂Se₃ by over half.", "We haven't compared a gradient at Hg with measurement, so the known error doesn't cover it.", "The remaining notes are on the crystal's structure and ground state.", "The gap of a halide in r²SCAN+rVV10 is typically 25 to 35% too narrow, by our tests."], "caution": "Some of these results are doubtful; see the notes after them.", "values": {"sites": {"Na": {"Vzz_1e21_V_per_m2": -0.36, "asymmetry": 0.9, "isotope": "23Na", "quadrupole_coupling_size_MHz": 0.9, "highest_NQR_line_MHz": 0.507}, "Hg": {"Vzz_1e21_V_per_m2": -41.5, "asymmetry": 0.08, "Vzz_axis": "towards a neighbouring Cl", "isotope": "201Hg", "quadrupole_coupling_size_MHz": 389, "highest_NQR_line_MHz": 194}, "Cl1": {"Vzz_1e21_V_per_m2": -7.16, "asymmetry": 0.17, "isotope": "35Cl", "quadrupole_coupling_size_MHz": 14.1, "highest_NQR_line_MHz": 7.11}, "Cl2": {"Vzz_1e21_V_per_m2": 15.0, "asymmetry": 0.03, "isotope": "35Cl", "quadrupole_coupling_size_MHz": 29.7, "highest_NQR_line_MHz": 14.9}, "Cl3": {"Vzz_1e21_V_per_m2": 23.7, "asymmetry": 0.12, "isotope": "35Cl", "quadrupole_coupling_size_MHz": 46.9, "highest_NQR_line_MHz": 23.5}}}, "structure": {"cell": {"a": 8.219, "b": 4.063, "c": 15.493}, "sites": [["Na", "4c", 0.1287, 0.25, 0.0985], ["Hg", "4c", 0.1542, 0.25, 0.406], ["Cl", "4c", 0.1111, 0.25, 0.9151], ["Cl", "4c", 0.1478, 0.25, 0.5628], ["Cl", "4c", 0.5418, 0.25, 0.2327]], "relaxed_in": "r²SCAN+rVV10", "starting_structure": "a calculated one from the Materials Project"}, "ground_state": {"method": "r²SCAN+rVV10", "program": "dft", "energy_above_hull_meV_per_atom": 46, "magnetic_order": "none"}, "notes_on_the_results": {"notes": ["Among the atoms of Hg, Vzz lies along 2 different directions.", "Where the asymmetry is near 1, Vzz's sign and axis say little.", "The remaining notes are on the crystal's structure and ground state.", "The crystal's relaxation moved far from the starting structure."]}, "run_times": {"this_property": ["r²SCAN+rVV10 single point with electric field gradients (20 atoms, 80 k-points): 54 s on 4 vCPUs (Intel Xeon)."]}}